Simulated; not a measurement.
{"formula": "LaMg9Pd2", "space_group": "I4_1/amd", "property": "relaxed structure and formation energy", "method": {"name": "r²SCAN", "program": "dft", "known_error": "On alloys and other crystals with few anions or none in our tests, it missed measured formation enthalpies by 0.05 eV per atom and volumes by 1.5% on average. Its competing phases and elements may have used any of our builds. Put on one zero, their energies agreed within 0.13 meV per atom in nine of ten, but about one magnetic run in fifty ended in another state."}, "notes": ["A learned potential took the relaxation's first steps, and DFT finished it. No distortion of lower symmetry was looked for, except any that an order of spins or orbitals brings, so the crystal may be unstable against one.", "The hull is built from a list of measured and predicted phases of these elements, in the same method. Most of those were relaxed by a learned potential and then loosely by DFT, which in a few left the potential's cell as it was.", "In our tests the cohesive energies of 22 transition metals missed by 0.4 eV per atom on average, and a compound carries its elements' errors in proportion.", "The states at the Fermi level are averaged over about 0.1 eV.", "A label such as Mg1 counts that element's sites, in the structure's order.", "The formation energy is relative to double hcp La, hcp Mg and fcc Pd (ferromagnetic in r²SCAN, unlike the real metal; the moments lower that metal by about 10 meV per Pd atom).", "Our list of phases has no other structure of this formula, so none was compared."], "structure": {"origin_choice": 2, "cell": {"a": 11.716, "c": 7.57}, "sites": [["La", "4a", 0, 0.75, 0.125], ["Mg", "4b", 0, 0.25, 0.375], ["Mg", "32i", 0.1226, 0.0519, 0.1911], ["Pd", "8d", 0, 0, 0.5]], "relaxed_in": "r²SCAN", "before_relaxation": {"source": "a calculated one from the Alexandria database", "space_group": "I4_1/amd", "origin_choice": 2, "cell": {"a": 11.75, "c": 7.6}, "sites": [["La", "4a", 0, 0.75, 0.125], ["Mg", "4b", 0, 0.25, 0.375], ["Mg", "32i", 0.1222, 0.052, 0.1893], ["Pd", "8d", 0, 0, 0.5]]}}, "values": {"formation_energy_eV_per_atom": -0.308, "energy_above_hull_meV_per_atom": 27, "cohesive_energy_eV_per_atom": 2.6, "band_gap_eV": 0.0, "states_at_fermi_level_per_eV_per_atom": 0.62, "unenhanced_sommerfeld_coefficient_mJ_per_K2_per_mol_of_atoms": 1.45, "density_g_per_cm3": 3.65, "volume_Å3_per_atom": 21.65, "magnetic_order": "none", "dimensions_of_bonding": 3, "is_polar": false, "nearest_neighbours_Å": {"Mg–Pd": 2.8, "Mg–Mg": 2.87, "La–Mg": 3.63}, "neighbours": {"La": "18 Mg (8 at 3.63, 2 at 3.79 and 8 at 3.85 Å) and 4 Pd at 4.08 Å", "Mg1": "8 Mg at 3.06 Å, 4 Pd at 3.08 Å and 2 La at 3.79 Å", "Mg2": "2 Pd at 2.80 and 2.81 Å, 8 Mg at 2.87 to 3.14 Å and 2 La at 3.63 and 3.85 Å", "Pd": "10 Mg (4 at 2.80, 4 at 2.81 and 2 at 3.08 Å) and 2 La at 4.08 Å"}, "lowest_mixture_of_other_formulas": [{"formula": "Mg26Pd7", "space_group": "Fm-3", "share_of_atoms": 0.519, "formation_energy_eV_per_atom": -0.366, "structure_is_by_analogy": true}, {"formula": "La2Mg17", "space_group": "P6_3/mmc", "share_of_atoms": 0.255, "formation_energy_eV_per_atom": -0.093, "structure_is_from": "the Materials Project"}, {"formula": "LaMg2Pd", "space_group": "Cmcm", "share_of_atoms": 0.226, "formation_energy_eV_per_atom": -0.54, "structure_is_from": "the Materials Project"}], "energy_above_that_mixture_meV_per_atom": 27}, "notes_on_the_results": {"notes": ["The relaxed crystal is itself among the listed phases, one from Alexandria.", "No lower state came from starting with parallel or opposed spins."]}, "run_times": {"relaxation_and_ground_state": ["The learned potential PET-MAD, first guess at the structure, which DFT may not use (24 atoms): 10 s on 4 vCPUs (Intel Xeon).", "r²SCAN single point, 2 runs (24 atoms): 15 s (81 k-points, light settings) and 52 s (3×3×3 k-mesh, spin-polarised) on 4 vCPUs (AMD EPYC).", "r²SCAN single point, 6 runs: from 10 s (24 atoms, 81 k-points, spin-polarised, light settings) to 1.8 min (48 atoms, 108 k-points, spin-polarised, light settings) on 16 vCPUs (AMD EPYC), summing to 3.0 min.", "r²SCAN relaxation (24 atoms, 96 k-points, 4 steps): 22 s on 16 vCPUs (AMD EPYC).", "r²SCAN single point with band energies (24 atoms, 96 k-points, bands at 51 k-points): 19 s on 16 vCPUs (AMD EPYC).", "Together these used 65 vCPU-minutes."]}}